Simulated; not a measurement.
{"material": "amorphous As₄₅Ge₂₅Se₃₀", "nominal_atomic_percent": {"As": 45.0, "Ge": 25.0, "Se": 30.0}, "how_its_cells_were_made": "A learned potential (a NEP) cooled 6 melts of about 99 atoms (starting temperature 1200 K) at 0.7 K/ps, under 0.3 GPa, and another, PET-MAD, annealed them. VASP, in r²SCAN+rVV10 without spin, then relaxed each glass's atoms and volume at 0 K. The melts were cooled under a load, which was chosen to bring six trial glasses near their measured densities. So fast a quench leaves more disorder than a real glass has, and the composition may really crystallise or unmix.", "cell": "Number 1 of 6. One cell's values scatter about the glass's.", "atoms_in_the_cell": {"As": 44, "Ge": 24, "Se": 29}, "structure": {"method": "A learned potential's quench, last relaxed in r²SCAN+rVV10 by our DFT code.", "cubic_cell_side_angstrom": 13.693, "positions_angstrom": {"As": [[8.1, 0.54, 1.41], [8.97, 2.71, 0.6], [8.76, 1.84, 10.54], [2.18, 8.56, 9.37], [9.15, 6.21, 0.5], [10.94, 13.56, 12.48], [11.43, 10.83, 10.0], [10.5, 4.01, 4.06], [7.97, 10.66, 4.14], [10.59, 8.7, 9.26], [0.2, 4.14, 5.6], [8.13, 6.94, 5.7], [9.05, 10.35, 6.3], [4.98, 1.23, 12.11], [4.18, 8.32, 12.65], [11.89, 2.67, 5.68], [10.46, 2.28, 12.33], [3.9, 4.09, 6.38], [12.85, 7.98, 8.52], [8.63, 13.3, 11.67], [7.53, 6.85, 8.18], [6.49, 8.66, 4.84], [7.09, 4.34, 8.2], [5.11, 2.04, 5.77], [10.61, 12.29, 5.98], [4.38, 2.05, 9.71], [4.67, 4.42, 8.73], [0.93, 8.44, 11.53], [13.6, 10.79, 11.39], [7.67, 7.78, 1.62], [5.17, 11.17, 10.3], [11.49, 10.93, 1.19], [6.6, 3.05, 4.1], [10.95, 7.79, 13.59], [7.83, 4.42, 5.83], [13.35, 6.59, 10.51], [3.3, 12.57, 9.66], [5.41, 2.82, 0.23], [5.15, 7.47, 8.12], [8.28, 1.12, 3.84], [1.71, 0.35, 6.72], [0.75, 3.53, 3.29], [7.22, 11.11, 7.84], [6.28, 13.29, 7.07]], "Ge": [[10.38, 13.19, 1.18], [8.11, 6.11, 11.96], [12.03, 12.05, 7.97], [3.83, 12.71, 7.24], [2.25, 2.91, 10.52], [4.47, 8.75, 10.19], [11.07, 2.9, 1.88], [10.35, 1.5, 8.66], [12.79, 7.65, 5.13], [3.65, 2.39, 1.84], [11.12, 7.25, 11.2], [4.68, 7.19, 3.8], [13.41, 5.47, 2.16], [5.53, 9.54, 6.9], [3.9, 1.04, 3.85], [6.8, 12.85, 4.64], [1.48, 10.89, 9.43], [12.27, 10.09, 4.71], [4.55, 5.13, 13.2], [1.6, 8.58, 3.02], [2.68, 0.51, 12.79], [1.86, 2.84, 6.88], [6.53, 8.75, 13.34], [4.42, 10.8, 12.6]], "Se": [[10.97, 3.62, 7.72], [0.34, 11.04, 7.28], [3.83, 9.06, 2.43], [9.88, 5.31, 10.6], [10.7, 9.49, 2.9], [12.36, 4.32, 0.37], [6.22, 6.0, 2.27], [2.96, 4.42, 2.99], [2.39, 4.68, 12.08], [3.43, 10.52, 6.32], [1.64, 1.52, 0.97], [9.09, 11.55, 10.09], [6.35, 4.68, 11.41], [6.41, 11.07, 0.2], [4.87, 12.65, 3.28], [2.48, 11.88, 13.41], [11.8, 6.51, 6.95], [1.45, 7.19, 4.97], [9.94, 9.96, 13.28], [1.61, 0.46, 4.35], [12.49, 0.51, 8.83], [9.21, 0.42, 6.89], [11.46, 6.23, 3.47], [0.58, 10.66, 3.43], [7.77, 8.38, 11.32], [0.94, 3.88, 8.82], [0.75, 7.33, 1.15], [12.03, 0.77, 2.37], [0.97, 1.0, 11.23]]}}, "density": {"method": "The volume that VASP's r²SCAN+rVV10 gave after the learned potential's quench.", "known_error": "It was about 4% under the measured density in 32 chalcogenide glasses and films.", "g_per_cm3": 4.74}, "thermal_conductivity": {"method": "Calculated by the harmonic theory of Allen and Feldman, in r²SCAN+rVV10 without spin, by our plane-wave PAW DFT code. That relaxed the cell's atoms again at its volume, to 0.003 eV/Å, and found its force constants by perturbation theory, at 300 eV and Γ. They were interpolated to 4×4×4 wavevectors, with the long-ranged forces of the Born charges. A mode's diffusivity sums its couplings to the others by the heat flux, and we gave that sum's delta function a Gaussian's standard deviation of 0.48 meV, which is four spacings of the lower half of the modes. The modes have Bose–Einstein statistics, and the structure is frozen at every temperature. Anharmonicity, the long free paths of sound waves, any electrons' heat and a film's interfaces are left out.", "known_error": "It usually reads low, and it failed its check on changes. For about 35 chalcogenide glasses and films at room temperature, it gave a median of about 0.75 of the measured value, and 0.6 to 1.15 for eight in ten. Most bulk selenides read about 0.7, as did Ge₂Sb₂Te₅, the best-measured film, while one laboratory's films and two Te-rich glasses mostly read high. It followed the changes among bulk Ge–Ga–Se glasses, but among like tellurides it did worse than assuming none. Other temperatures are unchecked, and many such glasses soften or crystallise below 600 K.", "at_300_k_w_per_m_k": 0.183, "along_x_y_and_z_at_300_k_w_per_m_k": [0.174, 0.17, 0.203], "by_temperature_w_per_m_k": {"100 K": 0.162, "150 K": 0.174, "200 K": 0.179, "250 K": 0.181, "300 K": 0.183, "400 K": 0.184, "500 K": 0.185, "600 K": 0.185}}, "dielectric_response": {"method": "Perturbation theory in r²SCAN+rVV10 by our DFT code, on one shifted k-point, with the ions' part from the harmonic modes at Γ. One soft mode can dominate that part in a cell.", "known_error": "These weren't checked against measurements, and defect levels in a quenched cell's gap can inflate them. In 99 chalcogenide cells the electronic constant was a median 6% above that of a method in VASP, and the static one 9%. In this cell, the program warned that the k-points may be too few for this response.", "electronic_dielectric_constant": 12.0, "static_dielectric_constant": 16.4, "mean_born_charges_e": {"As": 0.03, "Ge": 1.93, "Se": -1.65}}, "run_times": ["r²SCAN+rVV10 relaxation, perturbation theory with a field and Allen–Feldman sums in our DFT code (97 atoms): 903 s on 16 vCPUs (AMD EPYC)."]}